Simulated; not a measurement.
{"formula": "Rb2AgLuF6", "space_group": "I4/m", "property": "relaxed structure and formation energy", "method": {"name": "r²SCAN", "program": "dft", "known_error": "On oxides and halides in our tests, it missed measured formation enthalpies by 0.07 eV per atom and volumes by 1% on average. Its competing phases and elements may have used any of our builds. Put on one zero, their energies agreed within 0.13 meV per atom in nine of ten, but about one magnetic run in fifty ended in another state."}, "notes": ["A learned potential took the relaxation's first steps, and DFT finished it. No distortion of lower symmetry was looked for, except any that an order of spins or orbitals brings, so the crystal may be unstable against one.", "The hull is built from a list of measured and predicted phases of these elements, in the same method. Most of those were relaxed by a learned potential and then loosely by DFT, which in a few left the potential's cell as it was.", "In our tests the cohesive energies of 22 transition metals missed by 0.4 eV per atom on average, and a compound carries its elements' errors in proportion.", "A label such as F1 counts that element's sites, in the structure's order.", "The formation energy is relative to bcc Rb, fcc Ag, hcp Lu (ferromagnetic in r²SCAN, unlike the real metal; the moments lower that metal by about 25 meV per Lu atom) and F₂ molecules.", "r²SCAN puts Cu's and Ag's filled d levels too high, so such a compound's gap is typically 1 to 2 eV too narrow, and can close."], "structure": {"cell": {"a": 6.278, "c": 9.173}, "sites": [["Rb", "4d", 0, 0.5, 0.25], ["Ag", "2a", 0, 0, 0], ["Lu", "2b", 0, 0, 0.5], ["F", "4e", 0, 0, 0.2682], ["F", "8h", 0.2121, 0.3226, 0]], "relaxed_in": "r²SCAN", "before_relaxation": {"source": "a calculated one, made by putting other elements into a structure from the Materials Project or the Crystallography Open Database and relaxing it with the learned potential PET-OMat", "space_group": "I4/m", "cell": {"a": 6.418, "c": 9.178}, "sites": [["Rb", "4d", 0, 0.5, 0.25], ["Ag", "2a", 0, 0, 0], ["Lu", "2b", 0, 0, 0.5], ["F", "4e", 0, 0, 0.2686], ["F", "8h", 0.2213, 0.3216, 0]]}}, "values": {"formation_energy_eV_per_atom": -3.178, "energy_above_hull_meV_per_atom": 24, "cohesive_energy_eV_per_atom": 4.58, "band_gap_eV": 3.46, "gap_is_direct": false, "least_direct_gap_eV": 3.7, "density_g_per_cm3": 5.22, "volume_Å3_per_atom": 18.08, "magnetic_order": "none", "dimensions_of_bonding": 3, "is_polar": false, "nearest_neighbours_Å": {"Lu–F": 2.12, "Ag–F": 2.42, "Rb–F": 2.88}, "neighbours": {"Rb": "12 F (4 at 2.88, 4 at 3.14 and 4 at 3.55 Å) [distorted RbF₁₂ cuboctahedron]", "Ag": "6 F (4 at 2.42 and 2 at 2.46 Å) [AgF₆ octahedron]", "Lu": "6 F (4 at 2.12 and 2 at 2.13 Å) [LuF₆ octahedron]", "F1": "1 Lu at 2.13 Å, 1 Ag at 2.46 Å and 4 Rb at 3.14 Å", "F2": "1 Lu at 2.12 Å, 1 Ag at 2.42 Å and 4 Rb (2 at 2.88 and 2 at 3.55 Å)"}, "shortest_distances_of_other_pairs_Å": {"Rb–Ag": 3.89, "Rb–Lu": 3.89}, "lowest_mixture_of_other_formulas": [{"formula": "Rb2LuF5", "space_group": "Pnma", "share_of_atoms": 0.72, "formation_energy_eV_per_atom": -3.712, "structure_is_by_analogy": true}, {"formula": "Ag5F4", "space_group": "C2/m", "share_of_atoms": 0.15, "formation_energy_eV_per_atom": -1.064, "structure_is_from": "our own calculations"}, {"formula": "RbAgF3", "space_group": "I4/mcm", "share_of_atoms": 0.083, "formation_energy_eV_per_atom": -2.067, "structure_is_from": "the Materials Project"}, {"formula": "RbLu3F10", "space_group": "Fm-3m", "share_of_atoms": 0.047, "formation_energy_eV_per_atom": -4.235, "structure_is_by_analogy": true}], "energy_above_that_mixture_meV_per_atom": 24}, "notes_on_the_results": {"notes": ["Through its 6 F, Ag shares corners with 6 Lu. Through its 6 F, Lu shares corners with 6 Ag. That count leaves out Rb.", "Another structure of this formula, one built by analogy with a form of Rb₂AgYF₆, in space group Fm-3m, lies 9 meV per atom above the crystal.", "No moments survive from a start with parallel spins.", "The band gap is indirect, from the zone-boundary point k = (0.5, 0, 0.5) to Γ. The least direct gap lies at Γ. Here k is in the reciprocal axes of the conventional cell."]}, "run_times": {"relaxation_and_ground_state": ["The learned potential PET-MAD, first guess at the structure, which DFT may not use (10 atoms): 9 s on 4 vCPUs (Intel Xeon).", "r²SCAN single point, 2 runs (10 atoms): 7 s (4×4×4 k-mesh, spin-polarised) and 7 s (6×6×6 k-mesh) on 4 vCPUs (AMD EPYC).", "r²SCAN relaxation (10 atoms, 4×4×4 k-mesh, 4 steps): 14 s on 4 vCPUs (Intel Xeon).", "r²SCAN single point with band energies, 2 runs (10 atoms, 4×4×4 k-mesh): 10 s (bands at 26 k-points) and 18 s (bands at 62 k-points) on 4 vCPUs (Intel Xeon).", "Together these used 4.3 vCPU-minutes."]}}